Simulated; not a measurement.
{"formula": "CaSnN2", "space_group": "R-3m", "property": "lattice thermal conductivity", "of": {"temperature_K": 600}, "method": {"name": "the phonons' Boltzmann equation with three-phonon, four-phonon and isotope scattering, and wave-like tunnelling between branches, on forces from r²SCAN", "program": "The DFT code, phono3py 4.13 and FourPhonon 1.3, with our own scripts for the force constants", "known_error": "In our test of r²SCAN near 300 K on 7 crystals with such strongly damped phonons, it was typically a factor of 1.4 from the measured value, and mostly too low."}, "notes": ["The crystal is taken as perfectly ordered, and any mixing of its elements on one kind of site, as in a solid solution, would usually lower the conductivity, and greatly if their masses differ widely.", "The conductivity is a mean over directions, for the perfect lattice as it is at 0 K, whether or not that survives to this temperature.", "The force constants were fitted to the forces in 108 randomly displaced supercells, with Born charges found by perturbation theory with r²SCAN.", "The strongest bonds set the cubic forces' share, which says little of a loosely held atom.", "The carriers' medians are weighted by the heat that each mode carries, and that of the free path needn't be the product of the other two. These medians follow whichever modes still carry the heat, so more scattering can raise them.", "Branches are counted from the lowest at each wavevector.", "The phonons' mesh has 3,249 wavevectors, and a listed mode's share of the heat is that of all its equivalent wavevectors together. The modes nearest Γ also stand for the longer waves that the mesh misses, so their shares, and those of the lowest frequencies, depend on the mesh.", "Tunnelling between branches is in the conductivity, and is left out of the shares of the heat and of the medians.", "Wavevectors q are in the reciprocal axes of the conventional cell.", "The values leave out spin–orbit coupling.", "The remaining notes are on the crystal's structure and ground state.", "The gap in r²SCAN is typically 20 to 30% too narrow, by our tests."], "caution": "Some of these results are doubtful; see the notes after them.", "values": {"conductivity_W_per_m_K": 7.6, "conductivity_by_axis_W_per_m_K": {"a": 8.5, "b": 8.5, "c": 5.8}, "isotopically_pure_conductivity_W_per_m_K": 7.7, "conductivity_in_100_nm_grains_W_per_m_K": 5.8, "conductivity_by_axis_within_one_100_nm_grain_W_per_m_K": {"a": 6.8, "b": 6.8, "c": 4.0}, "frequency_below_which_heat_is_carried_in_100_nm_grains_cm-1": {"50%": 133, "90%": 292}, "percent_of_heat_by_the_lowest_three_branches_in_100_nm_grains": 68, "lattice_thermal_diffusivity_mm2_per_s": 2.5, "isochoric_heat_capacity_MJ_per_m3_K": 2.98, "heat_carriers": {"median_free_path_nm": 15, "median_speed_km_per_s": 3.8, "median_lifetime_ps": 3.8, "percent_of_heat_capacity_that_carries_half_the_heat": 1.9}, "frequency_below_which_heat_is_carried_cm-1": {"50%": 112, "90%": 270}, "percent_of_heat_by_frequency_cm-1": {"0 to 50": 19, "50 to 100": 26, "100 to 150": 20, "150 to 200": 13, "200 to 250": 9, "250 to 300": 5, "300 to 350": 2, "over 350": 5}, "percent_of_heat_by_branch": {"1": 13, "2": 32, "3": 30, "4": 7, "5": 7, "6": 6, "7 to 12": 5}, "modes_that_carry_the_most_heat": [{"branch": 3, "at": "q = (1/19, 0, 0)", "equivalent_wavevectors": 6, "frequency_cm-1": 44, "speed_km_per_s": 7.2, "lifetime_ps": 24, "percent_of_heat": 4.3}, {"branch": 3, "at": "q = (0, 0, 1/3)", "equivalent_wavevectors": 2, "frequency_cm-1": 48, "speed_km_per_s": 7.0, "lifetime_ps": 36, "percent_of_heat": 2.5}, {"branch": 2, "at": "q = (0, 1/19, 1/3)", "equivalent_wavevectors": 6, "frequency_cm-1": 40, "speed_km_per_s": 4.4, "lifetime_ps": 38, "percent_of_heat": 2.4}, {"branch": 2, "at": "q = (1/19, 0, 1/3)", "equivalent_wavevectors": 6, "frequency_cm-1": 40, "speed_km_per_s": 4.2, "lifetime_ps": 35, "percent_of_heat": 2.0}, {"branch": 3, "at": "q = (0, 1/19, 1/3)", "equivalent_wavevectors": 6, "frequency_cm-1": 64, "speed_km_per_s": 6.7, "lifetime_ps": 13, "percent_of_heat": 1.9}, {"branch": 2, "at": "q = (1/19, 0, 0)", "equivalent_wavevectors": 6, "frequency_cm-1": 25, "speed_km_per_s": 4.2, "lifetime_ps": 33, "percent_of_heat": 1.9}, {"branch": 2, "at": "q = (1/19, 1/19, 0)", "equivalent_wavevectors": 6, "frequency_cm-1": 47, "speed_km_per_s": 4.4, "lifetime_ps": 26, "percent_of_heat": 1.4}, {"branch": 1, "at": "q = (1/19, 0, 1/3)", "equivalent_wavevectors": 6, "frequency_cm-1": 40, "speed_km_per_s": 4.4, "lifetime_ps": 22, "percent_of_heat": 1.4}], "heat_capacity_weighted_anharmonic_linewidth_percent_of_frequency": 4.0, "cubic_forces_at_classical_thermal_displacements_percent_of_harmonic": 20, "four_phonon_percent_of_heat_carrying_phonons_scattering": 8, "tunnelling_percent_of_conductivity": 4}, "structure": {"cell": {"a": 3.308, "c": 16.536}, "sites": [["Ca", "3a", 0, 0, 0], ["Sn", "3b", 0, 0, 0.5], ["N", "6c", 0, 0, 0.2393]], "relaxed_in": "r²SCAN", "starting_structure": "a calculated one from the Alexandria database"}, "ground_state": {"method": "r²SCAN", "program": "dft", "energy_above_hull_meV_per_atom": 0, "magnetic_order": "none"}, "notes_on_the_results": {"notes": ["The conductivity would be 9% higher without four-phonon scattering, and 1% lower in the relaxation-time approximation.", "Our own correction for the longest sound waves, which phono3py's mesh samples poorly, gives 8% of the conductivity.", "The grains' walls are taken to scatter every phonon. The conductivity in grains includes 0.32 W/(m K) of tunnelling, which was calculated again with the walls' scattering added to the modes' widths. The values by axis within one grain include tunnelling.", "Tunnelling isn't calculated again for the mean values without four-phonon scattering and with one isotope of each element, but is held at 0.32 W/(m K).", "By the fitted force constants, the lowest optical mode at Γ is 156 cm⁻¹, moving the atoms mostly perpendicular to c, with 70% of its kinetic energy on Ca and 29% on Sn; and the lowest mode of the waves that double the cell, at q = (0, 0, 3/2), is 84 cm⁻¹, moving the atoms mostly perpendicular to c, with 93% of its kinetic energy on Sn. A mode can be low because its atoms are heavy, so these shares needn't show which atom is held most loosely.", "At 600 K its phonons are strongly damped. Heat then also shifts their frequencies, which is left out, and can change the value by a third or more.", "A separate calculation of its harmonic spectrum, by frozen waves, found no imaginary mode at its own wavevectors."]}, "run_times": {"this_property": ["Drawing of randomly displaced supercells: 1 s on 4 vCPUs (Intel Xeon).", "r²SCAN single point, 112 runs: from 5 s (16 atoms, 2×2×2 k-mesh) to 23 s (32 atoms, 18 k-points) on 4 vCPUs (AMD EPYC), summing to 21 min.", "r²SCAN DFPT permittivity and Born charges with their ground state (4 atoms, 256 k-points, further k-points of its own for the field's response): 21 s on 4 vCPUs (AMD EPYC).", "phono3py and FourPhonon, phonon Boltzmann transport with three-phonon scattering and randomly sampled four-phonon processes, after a fit of force constants to given forces (4 atoms, 3,249 three-phonon q-points): 2.2 min on 16 vCPUs (AMD EPYC).", "Together these used 2.0 vCPU-hours."]}}